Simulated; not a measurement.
{"subject": "Segregation of Zr in place of Ni to the Σ5 (310)[001] symmetric tilt boundary of NiAl (CsCl type)", "series": ["Guests in place of Ni at the Σ5 (310)[001] symmetric tilt boundary of NiAl (CsCl type), in which the guest changes", "Zr in place of Ni at the grain boundaries of NiAl (CsCl type), in which the boundary changes"], "method": "Plane-wave PAW r²SCAN, at a cutoff of 480 eV, with no spin–orbit coupling, zero-point energy or entropy. The periodic cell has 168 sites and one guest for every 0.78 nm² of the boundary, 8.6 Å from its images. Its size is fixed, and its second boundary, whose atoms are held, is 13.1 Å away. The learned potential PET-MAD proposed forms at the boundary from 33 starts. r²SCAN relaxed 4 of those forms, mostly the likeliest to be lowest. The perfect crystal, in a cell of 128 sites, was searched likewise. Throughout, the perfect crystal included, the guest replaces one Ni atom. It may prefer another sort of site, which isn't compared here. A guest beside a vacancy wasn't tried, and a large one may lie lower there. Relaxations ran to 0.015 eV/Å, looser than the program's default, on 5 k-points with a Gaussian smearing of 0.25 eV. Each energy is a single point on 28 k-points, at a smearing of 0.15 eV, with a search for lower electronic states, extrapolated to no smearing. In those the program solves a few k-points and interpolates to the rest, which isn't its default, and the search's trials take a coarser mesh. The other cells' meshes are about as dense. The other methods are such single points on r²SCAN's lowest structures, scaled to their own volume of NiAl: PBEsol (360 eV, lengths × 0.9993) and RPBE (360 eV, lengths × 1.0186). Neighbours are an element's atoms up to 1.25 times as far as its nearest. A Bader charge is left out where the program warned that the basins are ill-defined. A segregation energy is a form's energy less that of the guest's lowest form in the perfect crystal, so a negative one means that the boundary binds it. Whether the guest would dissolve or precipitate isn't tested.", "known_errors": "In our tests on 6 cases in conducting compounds, twice the area moved the lowest segregation energy by 0.03 eV on average (3% of the mean size, and at most 0.05 eV), and the change in the work of separation by 0.02 eV on average (2% of the mean size, and at most 0.03 eV). Harder searches on other potentials found a form over 0.05 eV lower, in the bulk or at the boundary, in 1 of 20 random cases, and on the faces in 1 of 20. The wider cells were of NiAl, RuAl and TiN, the searches were in those, ZrN and TaN, and neither had a silicide or an antisite.", "lab_check": "Too few measurements could be compared to pass or fail our segregation energies in conducting compounds. Against the only one, a loosely measured free energy in NiAl, r²SCAN bound the guest too strongly, by 438% of the measured size.", "clean_boundary": {"method": "r²SCAN", "crystal": "CsCl type", "sigma": 5, "disorientation_deg": 36.87, "energy_J_m2": 1.22, "excess_volume_A": 0.39, "work_of_separation_J_m2": 3.52, "roomiest_hole_radius_A": 2.18, "roomiest_hole_radius_in_the_bulk_A": 1.6, "repeat_in_coincidence_cells": 1, "found_by": "A search of 664 trials on interatomic potentials, ranked by the learned PET-MAD, varied the grains' slide, the boundary's number of atoms and its repeat, at the crystal's composition. r²SCAN relaxed the lowest candidates, and this is the lowest of those that ended soundly, or the simplest that ties with it."}, "in_the_perfect_crystal": [{"form": "in place of Ni", "r²SCAN": {"site_without_the_guest": {"neighbours": "8 Al at a mean 2.48 Å and 6 Ni at a mean 2.86 Å", "Voronoi_volume_A3": 11.7}, "guest_to_neighbours_A": {"Al": [2.68, 2.68, 2.69, 2.69, 2.69, 2.69, 2.69, 2.69], "Ni": [2.83, 2.83, 2.83, 2.83, 2.84, 2.84]}, "guest_Voronoi_volume_A3": 13.8, "largest_move_of_the_host_A": 0.21, "guest_Bader_charge_e": 0.88}}], "at_the_boundary": [{"form": "in place of Ni, on the plane (the roomiest site)", "such_places_per_nm2": 3.86, "r²SCAN": {"site_without_the_guest": {"neighbours": "8 Al at a mean 2.55 Å and 6 Ni at a mean 3.01 Å", "Voronoi_volume_A3": 13.4}, "guest_off_that_site_A": 0.47, "guest_to_neighbours_A": {"Ni": [2.66, 2.66, 2.94, 2.94, 3.24, 3.24], "Al": [2.7, 2.71, 2.71, 2.71, 2.92, 2.92, 2.92, 2.92]}, "guest_Voronoi_volume_A3": 15.7, "largest_move_of_the_host_A": 0.33, "segregation_energy_eV": -2.67}}, {"form": "in place of Ni, 0.7 Å from the plane", "such_places_per_nm2": 7.71, "r²SCAN": {"site_without_the_guest": {"neighbours": "5 Ni at a mean 2.71 Å and 6 Al at a mean 2.48 Å", "Voronoi_volume_A3": 12.6}, "guest_off_that_site_A": 0.63, "guest_to_neighbours_A": {"Ni": [2.31, 2.68], "Al": [2.73, 2.74, 2.89, 2.89, 2.91, 2.91, 3.16, 3.16]}, "guest_Voronoi_volume_A3": 15.8, "largest_move_of_the_host_A": 0.5, "guest_Bader_charge_e": 1.31, "segregation_energy_eV": -2.49}}, {"form": "in place of Ni, 1.4 Å from the plane", "such_places_per_nm2": 7.71, "r²SCAN": {"site_without_the_guest": {"neighbours": "8 Al at a mean 2.51 Å and 5 Ni at a mean 2.86 Å", "Voronoi_volume_A3": 12.3}, "guest_off_that_site_A": 0.68, "guest_to_neighbours_A": {"Al": [2.63, 2.63, 2.71, 2.71, 2.86, 2.86, 2.93, 2.93, 3.23, 3.23], "Ni": [2.75, 2.95, 2.95, 3.08, 3.35, 3.41]}, "guest_Voronoi_volume_A3": 15.8, "largest_move_of_the_host_A": 0.48, "segregation_energy_eV": -1.42}}, {"form": "in place of Ni, 2.6 Å from the plane (the tightest site)", "such_places_per_nm2": 7.71, "r²SCAN": {"site_without_the_guest": {"neighbours": "8 Al at a mean 2.47 Å and 6 Ni at a mean 2.89 Å", "Voronoi_volume_A3": 11.7}, "guest_off_that_site_A": 0.89, "guest_to_neighbours_A": {"Ni": [2.47, 2.92, 2.96, 2.96], "Al": [2.73, 2.73, 2.76, 2.76, 2.89, 2.89, 3.11, 3.11]}, "guest_Voronoi_volume_A3": 16.2, "largest_move_of_the_host_A": 1.32, "guest_Bader_charge_e": 1.14, "segregation_energy_eV": -1.16}}], "lowest_form": {"segregation_energy_eV": {"r²SCAN": -2.67, "PBEsol": -2.46, "RPBE": -2.26}, "agreement": "The methods agree on the sign. In r²SCAN, PBEsol and RPBE the boundary binds the guest. They span 0.41 eV, or 15% of the largest."}, "cohesion": {"method": "The cell is parted at the weakest cut that was found for the clean boundary (others may be as weak) by 13 Å of vacuum, with a dipole correction, and relaxed. The change in the work of separation is the guest's energy on the faces less that in its lowest form at the boundary (Rice and Wang's measure), so a positive one strengthens it and a negative one embrittles it. This is ideal brittle parting, with no plasticity, and it matters only as far as the guest gathers there. r²SCAN relaxed 4 of the potential's forms on the faces.", "lab_check": "Too few measurements could be compared to pass or fail our changes to cohesion in conducting compounds. r²SCAN had the right sign for 0 of 2 guests that mechanical tests find to strengthen NiAl's boundaries, or for 2 of 2 with the guest left where the cut finds it. No other compound was checked.", "doubts": ["Some of these results are doubtful; see the notes after them."], "with_the_guest_in_its_lowest_form_on_or_just_under_either_face": {"form": "in place of Ni, 0.5 Å beyond the outermost plane of a face that ends in Al and Ni", "r²SCAN": {"site_without_the_guest": {"neighbours": "4 Al at a mean 2.39 Å and 4 Ni at a mean 2.79 Å"}, "guest_off_that_site_A": 0.72, "guest_to_neighbours_A": {"Ni": [2.56, 2.84, 2.85], "Al": [2.79, 2.79, 2.94, 2.94]}, "largest_move_of_the_host_A": 0.12, "guest_Bader_charge_e": 1.21, "change_in_work_function_eV": -0.61, "segregation_energy_eV": -3.34}, "change_in_work_of_separation_eV_per_guest": {"r²SCAN": -0.67, "PBEsol": -0.58, "RPBE": -0.31}, "at_this_coverage": {"r²SCAN": {"J_m2": -0.14, "percent_of_the_clean_work": -3.9}}, "agreement": "The methods agree on the sign. In r²SCAN, PBEsol and RPBE it lowers the work of separation of the boundary. They span 0.36 eV, or 54% of the largest."}, "with_the_guest_left_where_that_cut_finds_it": {"form": "1.1 Å beyond the outermost plane of a face that ends in Al and Ni, with one Ni site left empty on the other face", "r²SCAN": {"site_without_the_guest": {"neighbours": "6 Al at a mean 2.41 Å and 4 Ni at a mean 2.81 Å"}, "guest_to_neighbours_A": {"Ni": [2.44, 2.44, 2.55, 2.55], "Al": [2.96, 3.02]}, "largest_move_of_the_host_A": 0.2, "guest_Bader_charge_e": 1.27, "change_in_work_function_eV": -0.84, "segregation_energy_eV": -2.61}, "change_in_work_of_separation_eV_per_guest": {"r²SCAN": 0.06, "PBEsol": 0.11, "RPBE": 0.42}, "at_this_coverage": {"r²SCAN": {"J_m2": 0.01, "percent_of_the_clean_work": 0.4}}, "agreement": "The methods agree on the sign. In r²SCAN, PBEsol and RPBE it raises the work of this parting, which isn't the easiest. They span 0.36 eV, or 86% of the largest."}, "notes_on_the_results": {"doubts": ["In r²SCAN, on the faces, the cell without the guest is magnetic, which may be an artefact."]}}, "structure": {"about": "The lowest form at the boundary, relaxed in r²SCAN, in Å, from the guest outwards. The boundary is normal to z.", "cell": [[8.591, 0.0, 0.0], [0.0, 9.056, 0.0], [0.0, 0.0, 26.144]], "atoms": "Zr 0.00 0.00 0.00; Ni 0.00 2.35 -1.24; Ni 0.00 2.35 1.24; Al 1.56 0.52 -2.15; Al -1.56 0.52 -2.15; Al 1.56 0.52 2.15; Al -1.56 0.52 2.15; Al 1.47 -2.17 -1.29; Al -1.47 -2.17 -1.29; Al -1.47 -2.17 1.29; Al 1.47 -2.17 1.29; Ni 2.91 -0.44 0.00; Ni -2.91 -0.44 0.00; Ni 0.00 -1.26 -2.98; Ni 0.00 -1.26 2.98; Ni 2.84 2.33 -1.19; Ni -2.84 2.33 -1.19; Ni 2.84 2.33 1.19; Ni -2.84 2.33 1.19; Ni 0.00 1.44 -3.83; Ni 0.00 1.44 3.84; Al -1.41 4.13 0.00; Al 1.41 4.13 0.00; Ni 2.92 -1.31 -3.08; Ni -2.92 -1.31 -3.08; Ni 2.92 -1.31 3.08; Ni -2.92 -1.31 3.08; Ni 0.00 -4.05 -2.03; Ni 0.00 -4.05 2.03; Al 1.45 3.24 -2.95; Al -1.45 3.24 -2.95; Al 1.45 3.24 2.95; Al -1.45 3.24 2.95; Al 4.29 0.50 -1.93; Al 4.29 0.50 1.93; Al 4.30 -2.19 -1.29; Al -4.30 -2.18 1.29; Al 1.43 -0.37 -4.79; Al -1.44 -0.37 -4.79; Al 1.43 -0.37 4.80; Al -1.43 -0.37 4.80; Ni 2.92 1.44 -3.86; Ni 2.92 1.44 3.86; Ni -2.92 1.44 -3.86; Ni -2.92 1.44 3.86; Al 1.43 -3.12 -3.87; Al 1.43 -3.12 3.87; Al -1.44 -3.12 -3.87; Al -1.44 -3.12 3.87; Ni 2.85 -4.07 -1.99; Ni -2.85 -4.07 -1.99; Ni -2.85 -4.07 2.00; Ni 2.85 -4.07 2.00; Al 4.30 4.14 0.00; Ni 0.00 -2.18 -5.67; Ni 0.00 -2.19 5.67; Al 4.29 3.23 -2.91; Al 4.30 3.23 2.91; Al 1.43 2.32 -5.65; Al -1.44 2.32 -5.65; Al 1.43 2.32 5.65; Al -1.44 2.32 5.65; Ni 0.00 4.13 -4.75; Ni 0.00 4.13 4.75; Al 4.29 -0.37 -4.82; Al 4.29 -0.37 4.82; Al 4.29 -3.15 -3.87; Al 4.29 -3.15 3.88; Ni 0.00 0.53 -6.58; Ni 0.00 0.53 6.58; Ni 2.87 -2.20 -5.71; Ni 2.87 -2.20 5.71; Ni -2.87 -2.20 -5.71; Ni -2.87 -2.20 5.71; Ni 2.86 4.13 -4.76; Ni -2.87 4.13 -4.76; Ni 2.87 4.13 4.76; Ni -2.87 4.13 4.76; Ni 2.85 0.52 -6.60; Ni 2.85 0.52 6.60; Ni -2.86 0.52 -6.60; Ni -2.86 0.52 6.60; Al 4.29 2.33 -5.68; Al 4.29 2.33 5.68; Al 1.42 -1.27 -7.50; Al 1.42 -1.27 7.50; Al -1.43 -1.27 -7.50; Al -1.43 -1.27 7.50; Al 1.43 -4.01 -6.56; Al 1.43 -4.01 6.56; Al -1.43 -4.01 -6.56; Al -1.43 -4.01 6.56; Ni 0.00 3.23 -7.44; Ni 0.00 3.23 7.44; Ni 2.85 3.24 -7.45; Ni 2.85 3.24 7.45; Al 1.42 1.42 -8.37; Al 1.42 1.42 8.37; Ni -2.86 3.24 7.45; Al -1.43 1.42 -8.37; Ni -2.86 3.24 -7.45; Al -1.43 1.42 8.37; Al 4.29 -1.27 -7.51; Al 4.29 -1.27 7.51; Al 4.29 -4.01 -6.57; Al 4.29 -4.01 6.57; Ni 0.00 -3.09 -8.36; Ni 0.00 -3.09 8.36; Ni 0.00 -0.35 9.34; Ni 0.00 -0.35 -9.35; Ni 2.86 -3.09 8.36; Ni 2.86 -3.09 -8.36; Ni -2.86 -3.09 8.36; Ni -2.86 -3.09 -8.36; Al 4.29 1.43 -8.37; Al 4.29 1.43 8.37; Ni 2.86 -0.35 9.34; Ni 2.86 -0.35 -9.34; Ni -2.87 -0.35 9.34; Ni -2.86 -0.35 -9.34; Al 1.42 4.16 -9.25; Al 1.43 4.16 9.25; Al -1.43 4.16 9.25; Al -1.43 4.16 -9.25; Ni 0.00 2.31 10.12; Ni 0.00 2.31 -10.12; Al 1.43 -2.18 10.17; Al 1.43 -2.18 -10.17; Al -1.44 -2.18 10.17; Al -1.44 -2.18 -10.17; Ni 2.86 2.31 10.12; Ni 2.86 2.31 -10.12; Ni -2.87 2.31 10.12; Ni -2.87 2.31 -10.12; Al 4.29 4.16 -9.25; Al 4.29 4.16 9.25; Al 4.29 -2.18 10.17; Al 4.29 -2.18 -10.17; Al 1.43 0.54 11.22; Al 1.43 0.54 -11.22; Al -1.44 0.54 11.22; Al -1.44 0.54 -11.22; Ni 0.00 -3.94 11.08; Ni 0.00 -3.94 -11.08; Ni 0.00 -1.32 11.89; Ni 0.00 -1.32 -11.89; Al 4.29 0.54 11.22; Al 4.29 0.54 -11.22; Ni 2.86 -3.94 -11.08; Ni 2.86 -3.94 11.08; Ni -2.87 -3.94 11.08; Ni -2.87 -3.94 -11.08; Ni 2.86 -1.32 11.89; Ni 2.86 -1.32 -11.89; Ni -2.87 -1.32 11.89; Ni -2.87 -1.32 -11.89; Al 1.43 3.25 11.80; Al 1.43 3.25 -11.80; Al -1.44 3.25 11.80; Al -1.44 3.25 -11.80; Al 4.29 3.25 11.80; Al 4.29 3.25 -11.80; Ni 0.00 1.55 13.07; Ni 2.86 1.55 13.07; Ni -2.87 1.55 13.07; Al 1.43 -3.12 13.07; Al -1.44 -3.12 13.07; Al 4.29 -3.12 13.07"}, "run_times": ["relaxations with the learned potential PET-MAD, which propose the guest's sites, 3 runs (128 to 168 atoms): 74 to 257 s each on 16 vCPUs (AMD EPYC).", "r²SCAN relaxation, 11 runs (128 to 168 atoms): 86 to 390 s each on 8 vCPUs (AMD EPYC).", "r²SCAN single point, with a search for lower electronic states, in the DFT code, 3 runs (128 to 168 atoms): 30 to 95 s each on one H200.", "r²SCAN single point, with a search for lower electronic states, in the DFT code, 5 runs (128 to 168 atoms): 256 to 824 s each on 16 vCPUs (AMD EPYC).", "PBEsol stresses of the perfect crystal, for its lattice, in the DFT code (2 atoms): 5 s on 16 vCPUs (AMD EPYC).", "PBEsol single point, with a search for lower electronic states, in the DFT code, 3 runs (128 to 168 atoms): 56 to 255 s each on 16 vCPUs (AMD EPYC).", "RPBE stresses of the perfect crystal, for its lattice, in the DFT code (2 atoms): 7 s on 16 vCPUs (AMD EPYC).", "RPBE single point, with a search for lower electronic states, in the DFT code, 3 runs (128 to 168 atoms): 88 to 282 s each on 16 vCPUs (AMD EPYC).", "PBEsol single point, with a search for lower electronic states, in the DFT code, 3 runs (168 atoms): 26 to 35 s each on one H200.", "RPBE single point, with a search for lower electronic states, in the DFT code, 4 runs (168 atoms): 21 to 40 s each on one H200.", "r²SCAN relaxation, 4 runs (168 atoms): 24 to 38 s each on one H200.", "r²SCAN relaxation, 2 runs (168 atoms): 22 to 26 s each on one H100.", "r²SCAN single point, with a search for lower electronic states, in the DFT code, 2 runs (168 atoms): 81 to 107 s each on one H100.", "PBEsol single point, with a search for lower electronic states, in the DFT code (168 atoms): 39 s on one H100."]}